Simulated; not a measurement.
{"formula": "Tl3PS4", "space_group": "Pnma", "property": "surface energy and band edges", "of": {"face": "(0 0 1)", "termination": "Tl, with S at 0.46 Å, 2 S (out of PS2) at 0.69 Å, P (out of PS2) at 1.26 Å and 2 Tl at 2.77 Å beneath it as cut"}, "method": {"name": "r²SCAN+rVV10 on a slab, with HSE06 for the band edges that are marked so", "program": "dft", "known_error": "In our tests on ten faces, ionisation energies were on average 0.4 eV off in HSE06 and 0.8 in r²SCAN, and up to 1.1 and 1.7 too low (MgO), and seven faces' affinities 0.3 and 0.4 eV off on average, and up to 0.9 and 1.2; the surface energy is untested."}, "notes": ["The cut isn't flat, but goes round some atoms.", "The slab is bare and stoichiometric. A learned potential (PET-OMat) chose its cut and starting positions, from which r²SCAN+rVV10 relaxed it, with its middle held. A reconstruction may have been missed.", "The remaining notes are on the crystal's structure and ground state.", "The gap in r²SCAN+rVV10 is typically 20 to 30% too narrow, by our tests.", "With spin–orbit coupling a gap in r²SCAN+rVV10 is usually too narrow, so it needn't be nearer the real one than the gap without."], "caution": "The crystal's structure or ground state is in some doubt; see the notes after the results.", "structure": {"cell": {"a": 8.758, "b": 10.754, "c": 8.992}, "sites": [["Tl", "4c", 0.1172, 0.25, 0.1114], ["Tl", "8d", 0.0571, 0.5474, 0.3029], ["P", "4c", 0.2222, 0.25, 0.5284], ["S", "4c", 0.0068, 0.25, 0.4396], ["S", "4c", 0.2003, 0.25, 0.7576], ["S", "8d", 0.161, 0.5939, 0.9659]], "relaxed_in": "r²SCAN+rVV10", "starting_structure": "a measured one from the Crystallography Open Database", "slab": {"atoms": 96, "thickness_A": 27.0, "surface_cell": {"a": 8.76, "b": 10.75, "gamma": 90.0}}}, "values": {"surface_energy_J_per_m2": 0.35, "ionisation_energy_eV": 5.56, "electron_affinity_eV": 3.36, "ionisation_energy_hse06_eV": 5.75, "electron_affinity_hse06_eV": 3.13, "gap_at_face_eV": 2.2, "tensile_surface_stress_averaged_over_directions_N_per_m": 0.3, "outer_atoms_move_out_from_slab_middle_A": {"Tl": -0.11}}, "ground_state": {"method": "r²SCAN+rVV10", "program": "dft", "energy_above_hull_meV_per_atom": 0, "magnetic_order": "none"}, "notes_on_the_results": {"notes": ["The cut breaks 17.0 Tl–S (3.11 to 3.45 Å) bonds per nm², besides 4.2 Tl–Tl (3.67 Å) contacts, for the two new faces together.", "The values leave out spin–orbit coupling, which takes the crystal's gap from 2.20 to 2.03 eV, and can move both band edges.", "Another cut of this face gives 0.35 J/m².", "The remaining notes are on the crystal's structure and ground state.", "The ground state's band edges weren't searched for again with spin–orbit coupling, so its gap with that may be too wide."]}, "run_times": {"this_property": ["The learned potential PET-OMat, first guess at the structure, which DFT may not use (32 atoms): 10 s on 4 vCPUs (Intel Xeon).", "The learned potential PET-OMat, screening and relaxations of candidate slabs, 3 runs (at most 128 atoms): from 3.0 min (1 face) to 13 min (15 faces) on 16 vCPUs (AMD EPYC), summing to 20 min.", "r²SCAN+rVV10 relaxation in a fixed cell, 10 runs (4 k-points, cell with vacuum): from 18 s (32 atoms, 8 steps) to 88 s (96 atoms, 7 steps) on 16 vCPUs (AMD EPYC), summing to 8.4 min.", "r²SCAN+rVV10 single point, 16 runs: from 6 s (32 atoms, 3×3×3 k-mesh) to 52 s (96 atoms, 6 k-points, cell with vacuum) on 16 vCPUs (AMD EPYC), summing to 5.9 min.", "r²SCAN+rVV10 single point, 2 runs (32 atoms): 24 s (18 k-points) and 27 s (4 k-points, cell with vacuum) on 4 vCPUs (AMD EPYC).", "r²SCAN+rVV10 single point with band energies, 6 runs: from 12 s (32 atoms, 3×3×3 k-mesh, bands at 1 k-point) to 2.1 min (96 atoms, 6 k-points, bands at 14 k-points, cell with vacuum) on 16 vCPUs (AMD EPYC), summing to 8.0 min.", "r²SCAN+rVV10 single point with band energies (32 atoms, 8 k-points, bands at 1 k-point): 23 s on 4 vCPUs (AMD EPYC).", "HSE06 single point with band energies (32 atoms, 8 k-points, bands at 3 k-points): 26 s on 32 vCPUs (AMD EPYC).", "HSE06 single point, 5 runs (cell with vacuum): from 51 s (32 atoms, 4 k-points) to 2.8 min (64 atoms, 4 k-points) on 16 vCPUs (AMD EPYC), summing to 8.9 min.", "Together these used 14 vCPU-hours.", "These runs were for 5 cuts of its faces together."]}}